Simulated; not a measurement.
{"material": "Ge/Si₀.₅₃₁₂₅Ge₀.₄₆₈₇₅ on Si₀.₂₅Ge₀.₇₅(001)", "family": "junctions of silicon, germanium and tin", "design": {"substrate": "Si0.25Ge0.75", "face": "001", "first": "Ge", "second": "Si0.53125Ge0.46875"}, "junction": "Ge/Si₀.₅₃₁₂₅Ge₀.₄₆₈₇₅ on Si₀.₂₅Ge₀.₇₅(001)", "substrate": "Si0.25Ge0.75", "face": "001", "method": "VASP. Each layer is strained to the substrate's lattice and relaxed in r²SCAN+rVV10. Its band edges are HSE06's, plus the shift that spin–orbit coupling gives the valence edge in r²SCAN. A superlattice of the two, relaxed in r²SCAN, lines them up. An alloy's conduction edge is the centre of its lowest unfolded valley. Its valence edge comes from the centre of its cell's three top levels, split again by the standard three-band formula, with its parents' calculated splitting under this strain and the cell's own strength of spin–orbit coupling.", "check_against_measurements": {"summary": "Against 19 measured junctions on (001), the barrier for holes missed by 0.10 eV on average, which passed narrowly. Most were measured by only one laboratory each, 17 have pure silicon as one side, and only three differ in tin, by up to 10%. The four barriers for electrons all join silicon to alloys with at most 35% germanium, so those in germanium-rich or tin alloys are unchecked, as are junctions of germanium with its tin alloys, the (110) face and the gaps.", "properties": {"barrier for holes": {"bar": "met", "least_change_taken_as_resolved": "0.2 eV"}, "barrier for electrons": {"bar": "missed, with only four measured junctions against the six needed, though those were 0.05 eV off on average", "least_change_taken_as_resolved": "0.2 eV"}}}, "limits": "The atoms are at rest and the interfaces abrupt. Each layer is taken as coherent and uniform, whether or not it could be grown so. This method's gaps are mostly too small, by up to about 0.3 eV in cubic III–V compounds, 0.5 in cubic II–VI ones and 0.9 in ZnO, so it can close a narrow gap that is really open. Against the centre of the top levels in cells of 256 atoms, in r²SCAN without spin–orbit coupling, an alloy's valence edge was mostly within 0.04 eV, but up to 0.12 too low in alloys of very unlike anions, whose highest, partly localised level lay up to 0.18 above it. The small cell also mixes the valleys, so the conduction edge can lie 0.3 eV above the cell's lowest level, and is then uncertain by about 0.1.", "definition": "A barrier is the step in energy that a carrier meets in passing from the first layer into the second, as the mean of the superlattice's two interfaces. For electrons it is the second layer's conduction edge less the first's, and for holes the first layer's valence edge less the second's.", "barriers_eV": {"HSE06": {"electrons": -0.327, "holes": 0.36}, "HSE06 with spin–orbit coupling": {"electrons": -0.327, "holes": 0.43}}, "alignment_as_calculated": "of type II, with electrons in the second layer and holes in the first, whose edges lie 0.38 eV apart", "first_layer": {"material": "Ge", "cell": "four atoms", "unstrained_a_by_Vegards_law_A": 5.65, "mean_strain_in_plane_percent": -0.96, "strain_along_growth_axis_percent": 0.76, "mean_tensile_stress_in_plane_GPa": -1.5, "mean_bond_lengths_A": {"Ge–Ge": 2.437}, "band_gap_eV": {"HSE06": 0.8, "HSE06 with spin–orbit coupling": 0.704}, "HSE06_valleys_above_conduction_edge_eV": {"L": [0.0, 0.0, 0.0, 0.0], "Δ": [0.13, 0.13, 0.3], "Γ": [0.17], "X": [0.34, 0.34, 0.48]}, "r2SCAN_splitting_of_top_two_valence_bands_eV": 0.078, "structure_before_relaxing": {"cell_A": [[3.957, 0.0, 0.0], [0.0, 3.957, 0.0], [0.0, 0.0, 5.701]], "symbols": ["Ge", "Ge", "Ge", "Ge"], "positions_A": [[0.0, 0.0, 0.713], [1.978, 0.0, 2.138], [1.978, 1.978, 3.563], [0.0, 1.978, 4.989]]}, "structure_after_relaxing": {"cell_A": [[3.957, 0.0, 0.0], [0.0, 3.957, 0.0], [0.0, 0.0, 5.693]], "symbols": ["Ge", "Ge", "Ge", "Ge"], "positions_A": [[0.0, -0.0, 0.712], [1.978, 0.0, 2.135], [1.978, 1.978, 3.558], [-0.0, 1.978, 4.981]]}}, "second_layer": {"material": "Si0.53125Ge0.46875", "cell": "one special quasirandom structure of 32 atoms", "unstrained_a_by_Vegards_law_A": 5.534, "mean_strain_in_plane_percent": 1.12, "strain_along_growth_axis_percent": -1.09, "mean_tensile_stress_in_plane_GPa": 2.0, "mean_bond_lengths_A": {"Ge–Ge": 2.448, "Si–Ge": 2.408, "Si–Si": 2.369}, "band_gap_eV": {"HSE06": 0.833, "HSE06 with spin–orbit coupling": 0.807}, "HSE06_valleys_above_conduction_edge_eV": {"Δ": [0.23, 0.24, 0.0], "X": [0.34, 0.35, 0.14], "L": [0.52, 0.55, 0.55, 0.53], "Γ": [1.52]}, "splitting_of_top_two_valence_bands_from_its_parents_under_this_strain_eV": 0.116, "small_cells_own_highest_level_above_the_valence_edge_eV": -0.002, "structure_before_relaxing": {"cell_A": [[7.914, 0.0, 0.0], [0.0, 7.914, 0.0], [0.0, 0.0, 10.953]], "symbols": ["Ge", "Si", "Si", "Ge", "Ge", "Si", "Ge", "Si", "Ge", "Si", "Si", "Si", "Si", "Si", "Ge", "Ge", "Si", "Ge", "Si", "Si", "Si", "Ge", "Ge", "Ge", "Si", "Ge", "Si", "Ge", "Si", "Ge", "Ge", "Si"], "positions_A": [[0.0, 0.0, 0.685], [1.978, 0.0, 2.054], [1.978, 1.978, 3.423], [0.0, 1.978, 4.792], [0.0, 0.0, 6.161], [1.978, 0.0, 7.53], [1.978, 1.978, 8.899], [0.0, 1.978, 10.268], [0.0, 3.957, 0.685], [1.978, 3.957, 2.054], [1.978, 5.935, 3.423], [0.0, 5.935, 4.792], [0.0, 3.957, 6.161], [1.978, 3.957, 7.53], [1.978, 5.935, 8.899], [0.0, 5.935, 10.268], [3.957, 0.0, 0.685], [5.935, 0.0, 2.054], [5.935, 1.978, 3.423], [3.957, 1.978, 4.792], [3.957, 0.0, 6.161], [5.935, 0.0, 7.53], [5.935, 1.978, 8.899], [3.957, 1.978, 10.268], [3.957, 3.957, 0.685], [5.935, 3.957, 2.054], [5.935, 5.935, 3.423], [3.957, 5.935, 4.792], [3.957, 3.957, 6.161], [5.935, 3.957, 7.53], [5.935, 5.935, 8.899], [3.957, 5.935, 10.268]]}, "structure_after_relaxing": {"cell_A": [[7.914, 0.0, 0.0], [0.0, 7.914, 0.0], [0.0, 0.0, 10.947]], "symbols": ["Ge", "Si", "Si", "Ge", "Ge", "Si", "Ge", "Si", "Ge", "Si", "Si", "Si", "Si", "Si", "Ge", "Ge", "Si", "Ge", "Si", "Si", "Si", "Ge", "Ge", "Ge", "Si", "Ge", "Si", "Ge", "Si", "Ge", "Ge", "Si"], "positions_A": [[0.031, 0.031, 0.706], [2.005, -0.001, 2.083], [2.02, 1.982, 3.4], [0.016, 2.005, 4.756], [0.031, -0.03, 6.135], [2.008, 0.001, 7.5], [1.959, 1.983, 8.86], [0.016, 1.979, 10.262], [0.031, 3.926, 0.706], [2.009, 3.957, 2.078], [1.963, 5.931, 3.4], [0.015, 5.909, 4.756], [0.03, 3.985, 6.134], [1.983, 3.957, 7.478], [2.022, 5.932, 8.859], [0.017, 5.936, 10.262], [3.927, -0.029, 0.707], [5.908, -0.001, 2.086], [5.897, 1.982, 3.453], [3.942, 1.979, 4.79], [3.927, 0.029, 6.137], [5.905, 0.001, 7.502], [5.953, 1.984, 8.92], [3.938, 1.982, 10.313], [3.926, 3.986, 0.706], [5.904, 3.957, 2.079], [5.952, 5.931, 3.453], [3.942, 5.935, 4.791], [3.927, 3.929, 6.137], [5.932, 3.957, 7.478], [5.894, 5.931, 8.919], [3.939, 5.932, 10.31]]}}, "superlattice_before_relaxing": {"cell_A": [[7.914, 0.0, 0.0], [0.0, 7.914, 0.0], [0.0, 0.0, 33.499]], "symbols": ["Ge", "Ge", "Ge", "Ge", "Ge", "Ge", "Ge", "Ge", "Ge", "Ge", "Ge", "Ge", "Ge", "Ge", "Ge", "Ge", "Ge", "Ge", "Ge", "Ge", "Ge", "Ge", "Ge", "Ge", "Ge", "Ge", "Ge", "Ge", "Ge", "Ge", "Ge", "Ge", "Ge", "Ge", "Ge", "Ge", "Ge", "Ge", "Ge", "Ge", "Ge", "Ge", "Ge", "Ge", "Ge", "Ge", "Ge", "Ge", "Ge", "Si", "Si", "Ge", "Ge", "Si", "Ge", "Si", "Ge", "Si", "Si", "Si", "Si", "Si", "Ge", "Ge", "Si", "Ge", "Si", "Si", "Si", "Ge", "Ge", "Ge", "Si", "Ge", "Si", "Ge", "Si", "Ge", "Ge", "Si", "Ge", "Si", "Si", "Ge", "Ge", "Si", "Si", "Si", "Si", "Ge", "Si", "Si", "Si", "Ge", "Si", "Ge"], "positions_A": [[0.0, 0.0, 0.712], [1.978, 0.0, 2.135], [1.978, 1.978, 3.558], [0.0, 1.978, 4.981], [0.0, 0.0, 6.404], [1.978, 0.0, 7.828], [1.978, 1.978, 9.251], [0.0, 1.978, 10.674], [0.0, 0.0, 12.097], [1.978, 0.0, 13.52], [1.978, 1.978, 14.944], [0.0, 1.978, 16.367], [0.0, 3.957, 0.712], [1.978, 3.957, 2.135], [1.978, 5.935, 3.558], [0.0, 5.935, 4.981], [0.0, 3.957, 6.404], [1.978, 3.957, 7.828], [1.978, 5.935, 9.251], [0.0, 5.935, 10.674], [0.0, 3.957, 12.097], [1.978, 3.957, 13.52], [1.978, 5.935, 14.944], [0.0, 5.935, 16.367], [3.957, 0.0, 0.712], [5.935, 0.0, 2.135], [5.935, 1.978, 3.558], [3.957, 1.978, 4.981], [3.957, 0.0, 6.404], [5.935, 0.0, 7.828], [5.935, 1.978, 9.251], [3.957, 1.978, 10.674], [3.957, 0.0, 12.097], [5.935, 0.0, 13.52], [5.935, 1.978, 14.944], [3.957, 1.978, 16.367], [3.957, 3.957, 0.712], [5.935, 3.957, 2.135], [5.935, 5.935, 3.558], [3.957, 5.935, 4.981], [3.957, 3.957, 6.404], [5.935, 3.957, 7.828], [5.935, 5.935, 9.251], [3.957, 5.935, 10.674], [3.957, 3.957, 12.097], [5.935, 3.957, 13.52], [5.935, 5.935, 14.944], [3.957, 5.935, 16.367], [0.031, 0.031, 17.785], [2.005, 7.913, 19.162], [2.02, 1.982, 20.478], [0.016, 2.005, 21.834], [0.031, 7.884, 23.214], [2.008, 0.001, 24.579], [1.959, 1.983, 25.938], [0.016, 1.979, 27.34], [0.031, 3.926, 17.784], [2.009, 3.957, 19.156], [1.963, 5.931, 20.478], [0.015, 5.909, 21.835], [0.03, 3.985, 23.213], [1.983, 3.957, 24.557], [2.022, 5.932, 25.938], [0.017, 5.936, 27.34], [3.927, 7.885, 17.785], [5.908, 7.913, 19.164], [5.897, 1.982, 20.531], [3.942, 1.979, 21.869], [3.927, 0.029, 23.216], [5.905, 0.001, 24.581], [5.953, 1.984, 25.998], [3.938, 1.982, 27.391], [3.926, 3.986, 17.785], [5.904, 3.957, 19.158], [5.952, 5.931, 20.531], [3.942, 5.935, 21.869], [3.927, 3.929, 23.215], [5.932, 3.957, 24.557], [5.894, 5.931, 25.997], [3.939, 5.932, 27.389], [0.031, 0.031, 28.732], [2.005, 7.913, 30.109], [2.02, 1.982, 31.425], [0.016, 2.005, 32.781], [0.031, 3.926, 28.731], [2.009, 3.957, 30.103], [1.963, 5.931, 31.425], [0.015, 5.909, 32.782], [3.927, 7.885, 28.733], [5.908, 7.913, 30.112], [5.897, 1.982, 31.478], [3.942, 1.979, 32.816], [3.926, 3.986, 28.732], [5.904, 3.957, 30.105], [5.952, 5.931, 31.479], [3.942, 5.935, 32.817]]}, "superlattice_after_relaxing": {"cell_A": [[7.914, 0.0, 0.0], [0.0, 7.914, 0.0], [0.0, 0.0, 33.499]], "symbols": ["Ge", "Ge", "Ge", "Ge", "Ge", "Ge", "Ge", "Ge", "Ge", "Ge", "Ge", "Ge", "Ge", "Ge", "Ge", "Ge", "Ge", "Ge", "Ge", "Ge", "Ge", "Ge", "Ge", "Ge", "Ge", "Ge", "Ge", "Ge", "Ge", "Ge", "Ge", "Ge", "Ge", "Ge", "Ge", "Ge", "Ge", "Ge", "Ge", "Ge", "Ge", "Ge", "Ge", "Ge", "Ge", "Ge", "Ge", "Ge", "Ge", "Si", "Si", "Ge", "Ge", "Si", "Ge", "Si", "Ge", "Si", "Si", "Si", "Si", "Si", "Ge", "Ge", "Si", "Ge", "Si", "Si", "Si", "Ge", "Ge", "Ge", "Si", "Ge", "Si", "Ge", "Si", "Ge", "Ge", "Si", "Ge", "Si", "Si", "Ge", "Ge", "Si", "Si", "Si", "Si", "Ge", "Si", "Si", "Si", "Ge", "Si", "Ge"], "positions_A": [[0.006, -0.024, 0.69], [1.976, 0.0, 2.129], [1.971, 1.979, 3.553], [-0.001, 1.979, 4.982], [-0.0, -0.002, 6.402], [1.978, -0.0, 7.828], [1.976, 1.978, 9.255], [-0.002, 1.979, 10.684], [-0.004, 0.0, 12.112], [1.984, -0.001, 13.525], [1.991, 1.976, 14.949], [0.006, 1.977, 16.356], [0.007, 3.982, 0.689], [1.976, 3.957, 2.129], [1.983, 5.936, 3.552], [-0.001, 5.935, 4.972], [-0.0, 3.959, 6.402], [1.978, 3.957, 7.828], [1.977, 5.935, 9.255], [-0.002, 5.934, 10.684], [-0.004, 3.956, 12.115], [1.985, 3.956, 13.528], [1.985, 5.936, 14.95], [0.006, 5.935, 16.368], [3.953, 0.026, 0.705], [5.94, 0.0, 2.119], [5.944, 1.979, 3.546], [3.959, 1.979, 4.969], [3.958, 0.002, 6.401], [5.936, -0.0, 7.828], [5.937, 1.978, 9.253], [3.958, 1.978, 10.676], [3.959, -0.001, 12.099], [5.927, -0.001, 13.538], [5.919, 1.976, 14.967], [3.947, 1.975, 16.416], [3.953, 3.932, 0.704], [5.94, 3.957, 2.119], [5.933, 5.936, 3.546], [3.959, 5.936, 4.978], [3.958, 3.955, 6.401], [5.936, 3.957, 7.827], [5.936, 5.935, 9.253], [3.958, 5.935, 10.676], [3.959, 3.957, 12.1], [5.926, 3.956, 13.54], [5.925, 5.936, 14.967], [3.947, 5.938, 16.405], [0.024, 0.006, 17.786], [2.005, 7.913, 19.154], [2.016, 1.982, 20.471], [0.017, 2.006, 21.833], [0.031, 7.882, 23.209], [2.008, 0.001, 24.575], [1.959, 1.984, 25.934], [0.018, 1.98, 27.339], [0.025, 3.95, 17.784], [2.011, 3.956, 19.144], [1.969, 5.93, 20.471], [0.016, 5.908, 21.825], [0.031, 3.987, 23.207], [1.983, 3.958, 24.551], [2.023, 5.931, 25.934], [0.019, 5.936, 27.339], [3.932, 7.907, 17.788], [5.907, 7.913, 19.169], [5.9, 1.982, 20.532], [3.941, 1.98, 21.861], [3.926, 0.031, 23.212], [5.904, 0.001, 24.578], [5.954, 1.985, 25.997], [3.937, 1.986, 27.392], [3.932, 3.962, 17.775], [5.9, 3.956, 19.158], [5.945, 5.929, 20.532], [3.94, 5.935, 21.871], [3.927, 3.927, 23.211], [5.932, 3.958, 24.554], [5.893, 5.93, 25.997], [3.937, 5.93, 27.39], [0.035, 0.032, 28.731], [2.007, 7.914, 30.112], [2.021, 1.978, 31.436], [0.009, 1.978, 32.779], [0.035, 3.926, 28.732], [2.005, 3.958, 30.116], [1.958, 5.937, 31.436], [0.009, 5.937, 32.791], [3.924, 7.885, 28.73], [5.907, 7.914, 30.102], [5.898, 1.978, 31.472], [3.952, 1.978, 32.811], [3.924, 3.988, 28.741], [5.909, 3.958, 30.106], [5.959, 5.937, 31.472], [3.951, 5.936, 32.801]]}, "run_times": ["r²SCAN+rVV10 relaxation of a strained layer in VASP, 2 runs (4 to 32 atoms): 183 to 1,394 s each on 16 vCPUs (AMD EPYC, Intel Xeon).", "r²SCAN and HSE06 levels of a strained layer in VASP, 2 runs (4 to 32 atoms): 183 to 1,788 s each on 16 vCPUs (AMD EPYC, Intel Xeon).", "r²SCAN levels of a strained layer, without and with spin–orbit coupling, in VASP, 2 runs (4 to 32 atoms): 90 to 648 s each on 16 vCPUs (AMD EPYC).", "r²SCAN relaxation of the superlattice in VASP (96 atoms): 1,057 s on 60 vCPUs (AMD EPYC)."]}